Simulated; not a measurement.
{"defect": "a dangling bond on O, backed by two Al", "passivant": "H", "place": "0.9 Å into the amorphous Al₂O₃ from interface 2, monolayer MoS₂ over amorphous Al₂O₃", "stack": "amorphous Al₂O₃ on monolayer MoS₂", "series": ["H on the dangling bonds in a stack of amorphous Al₂O₃ on monolayer MoS₂"], "model": "The clean cell has 210 atoms and is 12.7 × 11.0 Å in the plane. It repeats 6 Å of monolayer MoS₂ and 13 Å of amorphous Al₂O₃, with no vacuum. The periodic stack alternates unstrained monolayer MoS₂ with amorphous Al₂O₃, whose outermost O atoms are 11 Å apart, across van der Waals gaps. The oxide's faces have 2.9 hydroxyl groups per nm². The oxide was melted and quenched alone, between flat walls, on the learned potential NEP89, and then annealed on the learned potential PET-MAD, while a restraint kept the film from polarising along the normal. This one was chosen from 8 that r²SCAN+rVV10 relaxed, by their energies, gaps, built-in fields and odd coordinations. r²SCAN+rVV10 aged it by keeping whichever of 168 local disturbances lowered it, and relaxed its atoms and its period. It is one model of many possible local structures. The disorder of so small a cell leaves a built-in field of about 0.4 V/nm in the film, in HSE06, which shifts its levels with depth.", "method": "Plane-wave PAW DFT in our DFT code, with waves that fade out about a cutoff of 510 eV and end at 561, the one k-point (¼, ¼, ¼) and 0.01 eV of Gaussian smearing. The meta-GGA r²SCAN and the screened hybrid HSE06 each relaxed all the atoms, at a fixed lattice. In this stack r²SCAN has rVV10 and HSE06 has D3(BJ), and the others have no dispersion. In the model that corrects for periodic images, the sheet has its bulk crystal's permittivities over one layer's spacing, and a further 0.6 Å of vacuum, with smoothed edges, parts it from the insulator on each side. That width was fitted to the far atoms' potentials in 58 charged states of such stacks with glasses, and in five with h-BN. The learned potential PET-MAD, which knows no charge, relaxed 10 starts of the bare defect and 14 with the passivant, and proposed their forms. Rough neutral single points, and then the relaxed states' orbitals, suggested which charges could be stable with the Fermi level between about -1.1 and 3.7 eV on HSE06's scale below. No charge past ±4 was tried, nor past ±2 in a cell that differs from the clean one only by an O atom or an added H. r²SCAN relaxed the likeliest forms, and any that were built by rule, with the charge +1, 0 or −1 when bare and 0 with the passivant. In each charge that the passivated one held, it also relaxed any new form among the lowest two that another learned potential found from those forms and 32 or more distortions. For the bare neutral, HSE06 also had three starts with the O pushed 0.45 Å aside. HSE06 relaxed the lowest of them, and further starts. Each charge's lowest state was then solved again with a free spin and a search for lower electronic states. A charge counts only if it stays at the defect, and its periodic images are removed by this study's own solution of Komsa and Pasquarello's model for layered dielectrics. The single points are only of the charges that HSE06 holds. So small a cell can't show a shallow level. A layer's band edges are calculated apart, in the same functional on a k-mesh, and lined up by the potential at its inner atoms. They are the bulk material's, and lack a thin layer's confinement, though a monolayer's are those of the lone sheet. A crystal's have r²SCAN's shift from spin–orbit coupling, which nothing else has, and a glass's lie in the tails of its bands. No energy has vibrations or temperature.", "known_errors": "Against 10 measured activation energies of H₂'s reaction with dangling bonds and of the H's loss, with zero-point terms, HSE06 was 0.35 eV off on average (16% of their size). That missed our marks, but beat predicting no change between like cases. The others' mean misses were: HISS 0.36 eV (17%), r²SCAN 0.39 eV (18%). At the Si and Ge of a channel, its barriers counted from H₂ in the gas were on average 0.33 eV too low (21%), and its energies to free an H atom 0.48 eV too high (18%). Some of the measured barriers count from H₂ dissolved in the oxide, which could move that first error by 0.1 eV (6%) either way. Those are all in Si, SiGe, SiC or SiO₂, and no other material's, passivant's or step's energy was checked. r²SCAN's anharmonic X–H stretches were on average 2.6% from 12 measured ones, some of them on free surfaces. That failed our check, as it did no better between like cases than predicting no change. Against 10 measured levels of dangling bonds at Si and SiC under SiO₂, HSE06 was 0.58 eV off on average (28% of the gap). That failed our check, as it did no better between like cases than predicting no change. On Si its +1/0 levels were on average 0.31 eV too low (28%), and its 0/−1 levels 0.13 eV too high (12%). On SiC those of a C adatom over a second-layer C, which may not be the measured centre, were 2.01 eV too high (62%). Against 46 measured levels of main-group defects in bulk crystals, placed in the middle of such stacks' channels, HSE06 gave a value for 43, and was 0.13 eV off on average (7% of the gap). That missed our marks, but beat predicting no change between like cases. Against 24 measured levels of transition metals placed likewise, HSE06 was 0.18 eV off on average (13% of the gap). That passed our check. Against 9 measured levels in insulators, which are less surely assigned, HSE06 gave a value for 7, and was 0.54 eV off on average (8% of the insulator's calculated gap), mostly too low. That missed our marks, but beat predicting no change between like cases. Against 36 measured valence offsets at insulators, HSE06 was 0.73 eV off on average (36% of their size), mostly too low. That missed our marks, but beat predicting no change between like cases. HSE06's isotropic hyperfine couplings were a median of 22% from 9 measured ones. That missed our marks, but beat predicting no change between like cases. This stack's HSE06 barrier for holes from MoS₂ into amorphous Al₂O₃, as a mean over its interfaces, is 2.48 eV (75%) under one laboratory's measurement, which was probably on sapphire. A 4×4 k-mesh moved r²SCAN's formation energies of seven defects by up to 0.03 eV (about 1%) in a stack on Si that is 12 Å wide, and a Si vacancy's by 0.18 eV (about 5%) in one of 11 Å. The search for forms had one round unless the method says two, and it can miss a lower one, above all in a glass. After one round, a harder search put some charge over 0.1 eV lower in r²SCAN in 18 of 70 random defects, by 0.55 eV on average (19% of those formation energies) and up to 1.3. After two, a third round did so in 8 of 50 others, by 0.47 eV on average (23% of those formation energies) and up to 1.0. A state with fewer than two unpaired electrons had our DFT code's light search for lower electronic states, and its standard one lowered none of 180 such states. In 139 defects, VASP's r²SCAN levels on the same structures differed by 0.02 eV on average (0.8% of the first layer's HSE06 gap). In 73 cases drawn at random, a wider search from another seed found a passivated form over 0.1 eV lower in r²SCAN for 21, by up to 3.44 eV (74% of its binding energy). In 69 cases, VASP's r²SCAN binding energy on the same structures differed by 0.03 eV on average (0.5%).", "notes": ["The passivated site is the clean stack's own, which was built round this H.", "In each charge the search preferred forms in which the passivant stays as a cap on that atom. One with other bonds can be lower.", "The lone interstitial: In HSE06's charge +1 it brings the new bonds Al65–O159 and O173–H211.", "Bare: In charge −1 the atoms ended in different forms in HSE06 and r²SCAN, so part of their difference is one of structure.", "Bare: None of the other charges that were tried gave HSE06 a deep level in that range. This cell can't show a shallow level.", "Bare: The defect may have further levels in its own layer's wider gap, since a charge whose orbital lies in the bands of monolayer MoS₂ can't be kept on it here.", "With the passivant: No other charge was run, as no form had an orbital at the defect that could take one in that range. This cell can't show a shallow level.", "With the passivant: The defect may have further levels in its own layer's wider gap, since a charge whose orbital lies in the bands of monolayer MoS₂ can't be kept on it here."], "conventions": "Edges, levels and orbitals count from each functional's own valence edge of monolayer MoS₂, where that layer comes nearest to the bare defect, though a lone interstitial inside that layer counts from the edge at its own place. A built-in field makes that edge vary with depth, which moves any energy that changes the charge. A binding energy is what it takes to remove the passivant, and a reaction energy is negative where passivation gives energy off. An energy at an edge or at mid-gap has the Fermi level there in monolayer MoS₂, and each defect in its lowest held charge. Atoms keep their numbers in the clean stack, added ones follow those, and z runs across the layers. Each near atom is at its periodic image nearest the defect, so a bond may cross the cell's edge. An IAO charge is an atom's charge in our DFT code's intrinsic atomic orbitals.", "band_edges_eV": {"HSE06": {"monolayer MoS₂": {"valence": 0.0, "conduction": 2.12}, "amorphous Al₂O₃": {"valence": -1.09, "conduction": 4.35}}, "HISS": {"monolayer MoS₂": {"valence": 0.0, "conduction": 2.14}, "amorphous Al₂O₃": {"valence": -1.61, "conduction": 4.89}}, "TASK": {"monolayer MoS₂": {"valence": 0.0, "conduction": 1.76}, "amorphous Al₂O₃": {"valence": -0.55, "conduction": 5.57}}, "r²SCAN": {"monolayer MoS₂": {"valence": 0.0, "conduction": 1.73}, "amorphous Al₂O₃": {"valence": -0.61, "conduction": 3.69}}}, "binding_energy_eV": {"against a free H atom": {"at the valence edge": {"HSE06": 4.84, "HISS": 4.91, "r²SCAN": 4.38}, "at mid-gap": {"HSE06": 3.78, "HISS": 3.84, "r²SCAN": 3.51}, "at the conduction edge": {"HSE06": 2.72, "HISS": 2.77, "r²SCAN": 2.65}}, "against interstitial H, as found at one place 6.5 Å into the amorphous Al₂O₃": {"at the valence edge, where HSE06 gives that the charge +1": {"HSE06": 0.6, "r²SCAN": 0.52}, "at mid-gap, where HSE06 gives that the charge +1": {"HSE06": 0.6, "r²SCAN": 0.52}, "at the conduction edge, where HSE06 gives that the charge +1": {"HSE06": 0.6, "r²SCAN": 0.52}}}, "reaction_energy_at_mid-gap_eV": {"exchanging atoms with H₂ molecules": {"HSE06": -1.51, "HISS": -1.58, "r²SCAN": -1.18}}, "effect on the gap of monolayer MoS₂": {"bare, it has the charge −1 across the gap, as a fixed charge or an ionised acceptor; with the passivant, it is neutral across the gap": ["HSE06", "HISS", "r²SCAN"]}, "lowest_held_charges_as_the_Fermi_level_rises_through_that_gap": {"bare": {"HSE06": ["−1"], "HISS": ["−1"], "TASK": ["−1"], "r²SCAN": ["−1"]}, "passivated": {"HSE06": ["0"], "HISS": ["0"], "r²SCAN": ["0"]}}, "charge_transition_levels_eV": {"bare": "No deep level was found.", "passivated": "No deep level was found."}, "agreement_of_the_functionals": {"spread_of_the_binding_energy_at_mid-gap": "0.33 eV, or 9% of HSE06's binding energy", "all_give_the_reaction_with_the_elements_one_sign": true, "all_give_one_effect_on_the_gap": true}, "bare_at_mid-gap_in_HSE06": [{"charge": "−1", "net_spin_moment_mu_B": 0, "atoms": [{"atom": "O192", "bonds_angstrom": {"Al57": 1.705, "Al69": 1.71}, "bond_angles_degrees": [112.0], "iao_charge": -0.98, "iao_charge_in_the_clean_stack": -0.8}], "new_bonds_angstrom": {"Al58–O141": 2.09}, "largest_move_of_a_host_atom_angstrom": {"within 5 Å": 0.48, "beyond": 0.21}, "included_correction_for_periodic_images_eV": 0.11}], "passivated_in_HSE06": [{"charge": "0", "net_spin_moment_mu_B": 0, "atoms": [{"atom": "O192", "bonds_angstrom": {"H209": 0.97, "Al57": 1.795, "Al69": 1.812}, "bond_angles_degrees": [111.5, 118.3, 124.9], "iao_charge": -0.8, "iao_charge_in_the_clean_stack": -0.8}, {"atom": "H209", "bonds_angstrom": {"O192": 0.97}, "iao_charge": 0.37, "iao_charge_in_the_clean_stack": 0.37}], "distances_across_the_defect_angstrom": {"O192–H209": 0.97}, "largest_move_of_a_host_atom_angstrom": {"within 5 Å": 0.05, "beyond": 0.02}, "included_correction_for_periodic_images_eV": 0.0, "near_atoms_angstrom": {"O192": [0.26, 0.0, -0.41], "H209": [-0.26, 0.0, 0.41], "Al69": [0.08, -1.58, -1.29], "Al57": [0.7, 1.45, -1.36], "S3": [-0.9, -0.64, 2.27], "O132": [-0.94, -2.51, -0.26], "O180": [-0.78, -1.08, -2.71], "O187": [2.09, 0.64, -2.15], "O143": [-0.6, 1.74, -2.5], "S11": [0.7, 2.08, 2.24], "S8": [2.3, -0.65, 2.21], "O169": [1.73, -2.17, -1.77], "O141": [1.33, 2.92, -0.77], "H207": [-0.7, -3.34, 0.14], "H208": [-2.63, -2.5, -0.92], "Al74": [-1.38, 0.46, -3.58], "Al84": [2.81, -0.94, -2.56], "S5": [-2.46, 2.09, 2.21], "Mo9": [-0.89, 1.19, 3.79]}}], "hydrogen's_vibrations_in_r²SCAN": {"charge": "0", "stretches_with_only_that_bond's_atoms_moving_per_cm": [{"bond": "O192–H209", "length_angstrom": 0.976, "with_H": {"harmonic": 3443, "anharmonic_fundamental": 3162}, "with_D": {"harmonic": 2507, "anharmonic_fundamental": 2358}}], "harmonic_modes_of_its_H_with_all_other_atoms_held_per_cm": [476, 936, 3347], "their_zero_point_energy_eV": {"H": 0.295, "D": 0.209}}, "run_times": ["r²SCAN relaxation in our DFT code, 33 runs (209 to 211 atoms): 71 to 1,957 s each on 16 vCPUs (AMD EPYC, AMD EPYC 9755, Intel Xeon, Intel Xeon 6975P-C).", "search of the defect's forms with the learned potential PET-MAD, 4 runs (209 to 211 atoms): 112 to 318 s each on 16 vCPUs (AMD EPYC, Intel Xeon).", "r²SCAN single point with a search for lower states in our DFT code, 5 runs (209 to 211 atoms): 210 to 369 s each on 16 vCPUs (AMD EPYC, Intel Xeon, Intel Xeon 6975P-C).", "r²SCAN rough single points on the proposed forms in our DFT code, 11 runs (209 to 211 atoms): 26 to 134 s each on 16 vCPUs (AMD EPYC, AMD EPYC 9755, Intel Xeon, Intel Xeon 6975P-C).", "HSE06 relaxation in our DFT code, 8 runs (209 to 211 atoms): 351 to 1,638 s each on 16 vCPUs (AMD EPYC, Intel Xeon, Intel Xeon 6975P-C, Intel Xeon Platinum 8488C).", "HSE06 single point with a search for lower states in our DFT code (210 atoms): 40 s on one H200.", "HSE06 relaxation in our DFT code, 4 runs (209 atoms): 38 to 59 s each on one H100.", "HSE06 single point with a search for lower states in our DFT code (209 atoms): 34 s on one H100.", "HISS single point with a search for lower states in our DFT code, 2 runs (209 to 210 atoms): 56 to 57 s each on one H100.", "HISS single point with a search for lower states in our DFT code (210 atoms): 93 s on one H200.", "TASK single point with a search for lower states in our DFT code (209 atoms): 18 s on one H100.", "TASK single point with a search for lower states in our DFT code (210 atoms): 315 s on 16 vCPUs (AMD EPYC).", "r²SCAN relaxation in our DFT code (210 atoms): 15 s on one H100.", "relaxations with a learned potential, and not DFT, 5 runs (210 to 211 atoms): 8 to 14 s each on one shared H100.", "HSE06 single point with a search for lower states in our DFT code, 3 runs (210 to 211 atoms): 1,162 to 2,674 s each on 16 vCPUs (AMD EPYC, Intel Xeon Platinum 8488C).", "r²SCAN displacements of hydrogen in our DFT code (210 atoms): 486 s on 16 vCPUs (Intel Xeon)."]}